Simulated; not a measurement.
{"formula": "Cu3Au", "space_group": "Pm-3m", "property": "sound speeds, the Debye temperature, and rough estimates of the thermal conductivity", "method": {"name": "Christoffel's equation for sound, starting from the crystal as relaxed in optB88-vdW", "program": "VASP 6.6.1", "run_in": "optB88-vdW", "by_quantity": ["Debye temperature, longitudinal speed of sound, transverse speed of sound: optB88-vdW, from the elastic constants"], "in_general": "The elastic constants, from strained cells in the ground state's own method, give the speeds and the Debye temperature. Cahill's model gives the conductivity of a glass, and Slack's formula a rough one for the crystal, with no scattering calculated and the anharmonicity guessed from Poisson's ratio. In our test on 51 measured crystals, with r²SCAN's elastic constants, Slack's was typically off by a factor of 2.6, either way. The ground state's own program gives the stresses. Our own scripts fit the elastic constants to them, and apply the published formulas."}, "structure": {"cell": {"a": 3.783}, "sites": [["Cu", "3c", 0, 0.5, 0.5], ["Au", "1a", 0, 0, 0]], "relaxed_in": "optB88-vdW", "starting_structure": "a measured one from the Crystallography Open Database"}, "values": {"longitudinal_sound_speed_of_a_polycrystal_in_km/s": 4.06, "shear_sound_speed_of_a_polycrystal_in_km/s": 1.88, "Debye_mean_of_the_sound_speeds_in_km/s": 2.09, "highest_sound_speed_in_any_direction_in_km/s": 4.29, "lowest_sound_speed_in_any_direction_in_km/s": 1.45, "acoustic_impedance_of_a_polycrystal_in_MRayl": 48.3, "Debye_temperature_from_the_elastic_constants_in_K": 261, "least_lattice_thermal_conductivity_at_300_K_by_Cahill's_model_in_W/(m_K)": 0.71, "lattice_thermal_conductivity_at_300_K_by_Slack's_formula_in_W/(m_K)": null}, "notes_on_the_results": {"notes": ["Sound, from the elastic constants by VASP's optB88-vdW: in a polycrystal 4.06 km/s lengthwise and 1.88 in shear, from a bulk modulus of 141 GPa, a shear modulus of 41.8 GPa and a density of 11.89 g/cm³. Its acoustic impedance is 48.3 MRayl.", "The three waves' speeds in km/s are 3.82, 2.23 and 2.23 along a. Over all directions they range from 1.45 to 4.29.", "Debye temperature: 261 K, from a mean speed of 2.09 km/s, which is over the single crystal's directions and weights the slowest waves most.", "Cahill's model gives 0.71 W/(m K) at 300 K for the conductivity that its lattice would have as a glass, which is roughly the least that it could have.", "In optB88-vdW it is a metal, whose electrons carry and scatter heat, so Slack's estimate is left out."]}, "run_times": {"this_calculation": ["The learned potential PET-OMat, finite-difference Hessian to precondition DFT's relaxation, 2 runs (4 atoms): 1 s each on 4 vCPUs (AMD EPYC).", "VASP, optB88-vdW relaxation in a fixed cell for the elastic constants, 2 runs (4 atoms, 20×20×20 k-mesh, 1 step): 4.9 to 6.8 min each on 16 vCPUs.", "Together these used 3.1 vCPU-hours."]}}